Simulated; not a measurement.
{"formula": "Ti5Pt4Ga", "space_group": "P4/mmm", "property": "magnetic ground state among collinear orders", "method": {"name": "r²SCAN", "program": "dft", "known_error": "On metals with no moment on V to Ni or in an f shell in our tests, it told rightly whether a magnet has a net moment or is an antiferromagnet in 4 of 7, gave moments to 7 of 18 that have no magnetic order, and made weak magnets' moments several times too large. Its competing phases and elements may have used any of our builds. Put on one zero, their energies agreed within 0.13 meV per atom in nine of ten, but about one magnetic run in fifty ended in another state."}, "notes": ["The moments are spins alone, and a site's is that within a sphere whose radius is about 0.4 of its atom's shortest bond.", "A label such as Ti1 counts that element's sites, in the structure's order.", "The values with spin–orbit coupling rest on a further run, with no atom moved and the spins started along c. All the others leave it out.", "r²SCAN can give a metal moments that are too large, or that the real one lacks, and can choose the wrong order."], "caution": "Some of these results are doubtful; see the notes after them.", "values": {"magnetic_order": "antiferromagnetic", "kind_of_order_is_decided_in_this_method": false, "net_moment_μB_per_formula_unit": 0.0, "site_moments_μB": {"Ti1": [0.62, -0.62], "Ti2": [0.65, -0.65], "Ti3": [0.74, -0.74]}, "with_spin_orbit": {"sizes_of_spin_moments_μB": {"Ti": {"from": 0.59, "to": 0.76}}}, "without_it_on_the_same_k_points": {"sizes_of_spin_moments_μB": {"Ti": {"from": 0.6, "to": 0.77}}}, "list_of_orders": [{"order": "the ground state's order (spins opposed in all of the Ti2–Ti3 pairs at 3.87 Å, all of the Ti1–Ti2 pairs at 3.88 Å, all of the Ti3–Ti3 pairs at 3.96 Å and none at 3.98 Å)", "energy_meV_per_magnetic_atom": -11.7}, {"order": "spins opposed in all of the Ti2–Ti3 pairs at 3.87 Å, all of the Ti1–Ti2 pairs at 3.88 Å, none of the Ti3–Ti3 pairs at 3.96 Å and none at 3.98 Å", "energy_meV_per_magnetic_atom": -8.4}, {"order": "spins opposed in all of the Ti2–Ti3 pairs at 3.87 Å, half of the Ti1–Ti2 pairs at 3.88 Å, all of the Ti3–Ti3 pairs at 3.96 Å and none at 3.98 Å", "energy_meV_per_magnetic_atom": -7.0}, {"order": "parallel spins", "energy_meV_per_magnetic_atom": 0}]}, "structure": {"cell": {"a": 2.816, "c": 19.486}, "sites": [["Ti", "1a", 0, 0, 0], ["Ti", "2g", 0, 0, 0.1991], ["Ti", "2g", 0, 0, 0.3973], ["Pt", "2h", 0.5, 0.5, 0.0992], ["Pt", "2h", 0.5, 0.5, 0.2985], ["Ga", "1d", 0.5, 0.5, 0.5]], "relaxed_in": "r²SCAN", "starting_structure": "a calculated one from the Alexandria database"}, "ground_state": {"method": "r²SCAN", "program": "dft", "energy_above_hull_meV_per_atom": 26}, "notes_on_the_results": {"notes": ["By their coarse meshes of k-points, the list's energies can be several meV off.", "The magnetic order is undecided, since the lowest states are too close to rank with confidence. One of them has a net moment of 0.9 μB per formula unit, and the values are for another. Spins are parallel out to 2.82 Å, and opposed in all of the Ti2–Ti3 pairs at 3.86 Å and in all of the Ti1–Ti2 pairs at 3.88 Å. The spins form alternating (001) layers, 4.0 Å apart.", "This is the lowest state found from 30 collinear starts. The list's distances and energies, per Ti, are from rougher runs with fewer k-points, on the structure relaxed from parallel spins. With the two compared states relaxed and with the full k-points, this state lies 10.5 meV per Ti below parallel spins. The list leaves out further states, from −6.0 up."]}}